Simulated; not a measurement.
{"formula": "K2SnBr6", "space_group": "Fm-3m", "property": "electric field gradients and quadrupole couplings", "method": {"name": "r²SCAN+rVV10", "program": "dft", "known_error": "In our tests on 74 crystals, 83 quadrupole couplings of various elements lay typically 10% from the measured ones, and within 25% four times in five, though small ones can be far off."}, "notes": ["The gradients are for atoms at rest. Vzz is the tensor's principal value of largest size. A coupling is the size of eQVzz/h, for the isotope's tabulated quadrupole moment Q (Stone, IAEA, INDC(NDS)-0833, 2021).", "Spin–orbit coupling is left out, which can move the gradients at and beside Sn. In our tests it moved some heavy elements' by next to nothing, and Bi's in Bi₂Se₃ by over half.", "The remaining notes are on the crystal's structure and ground state.", "A real form can lie above another if it is made at high pressure or temperature. DFT can also misrank two forms, as r²SCAN puts rutile above anatase, and hcp Co above bcc.", "The gap of a halide in r²SCAN+rVV10 is typically 25 to 35% too narrow, by our tests."], "caution": "The crystal's structure or ground state is in some doubt; see the notes after the results.", "values": {"sites": {"K": {"Vzz_1e21_V_per_m2": 0.0}, "Sn": {"Vzz_1e21_V_per_m2": 0.0}, "Br": {"Vzz_1e21_V_per_m2": 34.7, "asymmetry": 0.0, "Vzz_axis": "along ⟨100⟩ (towards a neighbouring Sn)", "isotope": "79Br", "quadrupole_coupling_size_MHz": 259, "highest_NQR_line_MHz": 129}}}, "structure": {"cell": {"a": 10.495}, "sites": [["K", "8c", 0.25, 0.25, 0.25], ["Sn", "4a", 0, 0, 0], ["Br", "24e", 0.2484, 0, 0]], "relaxed_in": "r²SCAN+rVV10", "starting_structure": "a calculated one from the Materials Project"}, "ground_state": {"method": "r²SCAN+rVV10", "program": "dft", "energy_above_hull_meV_per_atom": 16, "magnetic_order": "none"}, "notes_on_the_results": {"notes": ["Among the atoms of Br, Vzz lies along 3 different directions.", "By Löwdin's projections, Br's p orbital along the axis of Vzz holds 1.58 electrons, and the two across it 1.94 each on average. These counts move charge from anions to cations, so they compare only between sites with like neighbours, and to about 0.03 electron. In our tests such counts followed large changes of a gradient, but not always those of about 10%.", "The remaining notes are on the crystal's structure and ground state.", "The crystal lies 16 meV per atom above another structure of this formula, one from the Materials Project in space group P2_1/c."]}, "run_times": {"this_property": ["r²SCAN+rVV10 single point with electric field gradients (9 atoms, 5×5×5 k-mesh): 11 s on 4 vCPUs (AMD EPYC).", "r²SCAN+rVV10 single point (9 atoms, 5×5×5 k-mesh): 11 s on 4 vCPUs (AMD EPYC).", "Together these used 88 vCPU-seconds."]}}